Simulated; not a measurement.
{"formula": "Ag3Au2Zn3", "space_group": "Pmmm", "property": "relaxed structure and formation energy", "method": {"name": "r²SCAN", "program": "dft", "known_error": "On alloys and other crystals with few anions or none in our tests, it missed measured formation enthalpies by 0.05 eV per atom and volumes by 1.5% on average. Its competing phases and elements may have used any of our builds. Put on one zero, their energies agreed within 0.13 meV per atom in nine of ten, but about one magnetic run in fifty ended in another state."}, "notes": ["A learned potential took the relaxation's first steps, and DFT finished it. No distortion of lower symmetry was looked for, except any that an order of spins or orbitals brings, so the crystal may be unstable against one.", "The values with spin–orbit coupling rest on a further run, with no atom moved. All the others leave it out.", "The hull is built from a list of measured and predicted phases of these elements, in the same method. Most of those were relaxed by a learned potential and then loosely by DFT, which in a few left the potential's cell as it was.", "In our tests the cohesive energies of 22 transition metals missed by 0.4 eV per atom on average, and a compound carries its elements' errors in proportion.", "The states at the Fermi level are averaged over about 0.1 eV.", "A label such as Ag1 counts that element's sites, in the structure's order.", "The formation energy is relative to fcc Ag, fcc Au and hcp Zn.", "Our list of phases has no other structure of this formula, so none was compared."], "values": {"formation_energy_eV_per_atom": -0.117, "energy_above_hull_meV_per_atom": 26, "cohesive_energy_eV_per_atom": 2.6, "band_gap_eV": 0.0, "states_at_fermi_level_per_eV_per_atom": 0.25, "unenhanced_sommerfeld_coefficient_mJ_per_K2_per_mol_of_atoms": 0.6, "density_g_per_cm3": 11.82, "volume_Å3_per_atom": 16.05, "magnetic_order": "none", "formation_energy_with_spin_orbit_eV_per_atom": -0.121, "band_gap_with_spin_orbit_eV": 0.0, "states_at_fermi_level_with_spin_orbit_per_eV_per_atom": 0.26, "dimensions_of_bonding": 3, "is_polar": false, "nearest_neighbours_Å": {"Ag–Zn": 2.7, "Au–Zn": 2.71, "Ag–Ag": 2.82}, "neighbours": {"Ag1": "4 Ag at 2.82 Å, 4 Au at 2.87 Å and 4 Zn at 2.94 Å [cuboctahedron]", "Ag2": "6 Zn (2 at 2.70, 2 at 2.75 and 2 at 2.88 Å), 2 Ag at 2.82 Å and 4 Au at 2.94 Å [cuboctahedron]", "Au": "6 Zn (2 at 2.71, 2 at 2.77 and 2 at 2.81 Å) and 6 Ag (2 at 2.87 and 4 at 2.94 Å) [cuboctahedron]", "Zn1": "4 Ag at 2.70 Å, 4 Au at 2.77 Å and 4 Zn at 2.94 Å [cuboctahedron]", "Zn2": "4 Au at 2.81 Å and 8 Ag (4 at 2.88 and 4 at 2.94 Å) [cuboctahedron]", "Zn3": "4 Au at 2.71 Å, 4 Ag at 2.75 Å and 4 Zn at 2.94 Å [cuboctahedron]"}, "shortest_distances_of_other_pairs_Å": {"Au–Au": 3.56}, "lowest_mixture_of_other_formulas": [{"formula": "AgAuZn2", "space_group": "Fm-3m", "share_of_atoms": 0.5, "formation_energy_eV_per_atom": -0.158, "structure_is_from": "the Materials Project"}, {"formula": "AgAuZn", "space_group": "P6_3/mmc", "share_of_atoms": 0.375, "formation_energy_eV_per_atom": -0.169, "structure_is_by_analogy": true}, {"formula": "Ag", "share_of_atoms": 0.125}], "energy_above_that_mixture_meV_per_atom": 26}, "structure": {"cell": {"a": 4.085, "b": 4.237, "c": 7.417}, "sites": [["Ag", "1a", 0, 0, 0], ["Ag", "2s", 0.5, 0, 0.2626], ["Au", "2r", 0, 0.5, 0.2603], ["Zn", "1c", 0, 0, 0.5], ["Zn", "1f", 0.5, 0.5, 0], ["Zn", "1h", 0.5, 0.5, 0.5]], "relaxed_in": "r²SCAN", "before_relaxation": {"source": "a calculated one from the Alexandria database", "space_group": "Pmmm", "cell": {"a": 4.183, "b": 4.27, "c": 7.443}, "sites": [["Ag", "1a", 0, 0, 0], ["Ag", "2s", 0.5, 0, 0.2632], ["Au", "2r", 0, 0.5, 0.26], ["Zn", "1c", 0, 0, 0.5], ["Zn", "1f", 0.5, 0.5, 0], ["Zn", "1h", 0.5, 0.5, 0.5]]}}, "notes_on_the_results": {"notes": ["The relaxed crystal is itself among the listed phases, one from Alexandria.", "No lower state came from starting with parallel spins."]}, "run_times": {"relaxation_and_ground_state": ["The learned potential PET-MAD, first guess at the structure, which DFT may not use (8 atoms): 11 s on 4 vCPUs (AMD EPYC).", "r²SCAN single point, 5 runs (8 atoms): from 10 s (280 k-points, light settings) to 18 s (720 k-points) on 4 vCPUs (AMD EPYC), summing to 67 s.", "r²SCAN relaxation, 2 runs (8 atoms, 7 steps): 11 s (294 k-points) and 17 s (720 k-points) on 16 vCPUs (AMD EPYC).", "r²SCAN single point with band energies (8 atoms, 336 k-points, bands at 296 k-points): 8 s on 16 vCPUs (AMD EPYC).", "r²SCAN single point with density of states (8 atoms, 144 k-points, 1,152-point k-mesh for the density of states): 17 s on 4 vCPUs (AMD EPYC).", "r²SCAN+SOC single point with density of states (8 atoms, 144 k-points, 1,152-point k-mesh for the density of states): 23 s on 16 vCPUs (AMD EPYC).", "Together these used 22 vCPU-minutes."]}}